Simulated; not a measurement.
{"series": "Ions by the loss of X from Ga(OiPr)X2, in the gas", "what_changes": "the ligand X", "about": "These values are gathered from the members' own records, and the series may have further members that aren't given here. A pair of members is compared in the methods that have both. The methods disagree on it if two put it in opposite orders, each by more than any stated margin, and it's otherwise too close to tell if one is within that margin. Signs are counted likewise. A percentage is null where the mean size is within the margin. Agreement between methods doesn't show that they're right.", "quantities": [{"quantity": "the threshold at 0 K of dissociative attachment, with the electron on what is lost, in eV", "methods_and_checks": ["A threshold is the least energy that an electron has to bring for the parts at rest, with no barrier or resonance calculated, and a negative one means that the step gives out energy. Single points in PySCF, in a triple-zeta basis with diffuse functions (quadruple zeta for CCSD(T)), on ωB97X-D3(BJ) structures, with a shared spin–orbit shift and, unless the value is vertical, zero-point energy. A member may never have been made. Each ion has the lowest form that any start reached. Other isomers weren't searched for, and may lie lower. Thresholds of attachment aren't checked against measurements."], "members": [{"member": "e⁻ + GaH2(OiPr) → GaH(OiPr) + H⁻ (X = H)", "ωB97M-V": 2.6, "PBE0-D3(BJ)": 2.63, "r²SCAN-D4": 2.56, "B2GP-PLYP-D3(BJ)": 2.8, "CCSD(T)": 2.7}, {"member": "e⁻ + GaMe2(OiPr) → GaMe(OiPr) + CH3⁻ (X = Me)", "ωB97M-V": 3.16, "PBE0-D3(BJ)": 3.16, "r²SCAN-D4": 3.05, "B2GP-PLYP-D3(BJ)": 3.19, "CCSD(T)": 3.2}, {"member": "e⁻ + GaCl2(OiPr) → GaCl(OiPr) + Cl⁻ (X = Cl)", "ωB97M-V": 0.62, "PBE0-D3(BJ)": 0.61, "r²SCAN-D4": 0.57, "B2GP-PLYP-D3(BJ)": 0.69, "CCSD(T)": 0.75}], "agreement": {"margin": 0.05, "all methods": {"on_each_member's_sign": {"agree": 3, "disagree": 0}, "on_each_pair's_order": {"agree": 3, "disagree": 0}}, "PBE0-D3(BJ) against ωB97M-V": {"on_each_member's_sign": {"agree": 3, "disagree": 0}, "on_each_pair's_order": {"agree": 3, "disagree": 0}, "mean_difference": 0.00667, "mean_absolute_difference_as_percent_of_the_mean_size": 0.6, "mean_absolute_difference_in_changes_between_members_as_percent_of_their_mean_size": 1.6}, "r²SCAN-D4 against ωB97M-V": {"on_each_member's_sign": {"agree": 3, "disagree": 0}, "on_each_pair's_order": {"agree": 3, "disagree": 0}, "mean_difference": -0.0667, "mean_absolute_difference_as_percent_of_the_mean_size": 3.1, "mean_absolute_difference_in_changes_between_members_as_percent_of_their_mean_size": 2.8}, "B2GP-PLYP-D3(BJ) against ωB97M-V": {"on_each_member's_sign": {"agree": 3, "disagree": 0}, "on_each_pair's_order": {"agree": 3, "disagree": 0}, "mean_difference": 0.1, "mean_absolute_difference_as_percent_of_the_mean_size": 4.7, "mean_absolute_difference_in_changes_between_members_as_percent_of_their_mean_size": 6.7}, "CCSD(T) against ωB97M-V": {"on_each_member's_sign": {"agree": 3, "disagree": 0}, "on_each_pair's_order": {"agree": 3, "disagree": 0}, "mean_difference": 0.09, "mean_absolute_difference_as_percent_of_the_mean_size": 4.2, "mean_absolute_difference_in_changes_between_members_as_percent_of_their_mean_size": 3.5}}}, {"quantity": "the threshold at 0 K of dissociative ionisation, in eV", "methods_and_checks": ["A threshold is the least energy that an electron has to bring for the parts at rest, with no barrier or resonance calculated, and a negative one means that the step gives out energy. Single points in PySCF, in a triple-zeta basis with diffuse functions (quadruple zeta for CCSD(T)), on ωB97X-D3(BJ) structures, with a shared spin–orbit shift and, unless the value is vertical, zero-point energy. A member may never have been made. Each ion has the lowest form that any start reached. Other isomers weren't searched for, and may lie lower. The check that follows covers only the members that are marked as within it. On 16 measured thresholds of dissociative ionisation (of halomethanes, three hydrides and three carbonyls), ωB97M-V is off by a mean of 0.25 eV (2.1%), which passes the limit of 3% that was set beforehand, as do its trends."], "members": [{"member": "e⁻ + GaH2(OiPr) → GaH(OiPr)⁺ + H + 2 e⁻ (X = H)", "ωB97M-V": 10.14, "PBE0-D3(BJ)": 10.03, "r²SCAN-D4": 10.12, "B2GP-PLYP-D3(BJ)": 10.06, "CCSD(T)": 10.21}, {"member": "e⁻ + GaMe2(OiPr) → GaMe(OiPr)⁺ + CH3 + 2 e⁻ (X = Me)", "ωB97M-V": 9.53, "PBE0-D3(BJ)": 9.42, "r²SCAN-D4": 9.33, "B2GP-PLYP-D3(BJ)": 9.43, "CCSD(T)": 9.6}, {"member": "e⁻ + GaCl2(OiPr) → GaCl(OiPr)⁺ + Cl + 2 e⁻ (X = Cl)", "note": "In ωB97M-V the form found of GaCl(OiPr)⁺ lies 0.43 eV above GaCl and OiPr⁺ (rearranged), so it's at best metastable, and a loose complex of those would be lower.", "ωB97M-V": 11.64, "PBE0-D3(BJ)": 11.59, "r²SCAN-D4": 11.66, "B2GP-PLYP-D3(BJ)": 11.6, "CCSD(T)": 11.7}], "agreement": {"margin": 0.05, "all methods": {"on_each_member's_sign": {"agree": 3, "disagree": 0}, "on_each_pair's_order": {"agree": 3, "disagree": 0}}, "PBE0-D3(BJ) against ωB97M-V": {"on_each_member's_sign": {"agree": 3, "disagree": 0}, "on_each_pair's_order": {"agree": 3, "disagree": 0}, "mean_difference": -0.09, "mean_absolute_difference_as_percent_of_the_mean_size": 0.9, "mean_absolute_difference_in_changes_between_members_as_percent_of_their_mean_size": 2.8}, "r²SCAN-D4 against ωB97M-V": {"on_each_member's_sign": {"agree": 3, "disagree": 0}, "on_each_pair's_order": {"agree": 3, "disagree": 0}, "mean_difference": -0.0667, "mean_absolute_difference_as_percent_of_the_mean_size": 0.8, "mean_absolute_difference_in_changes_between_members_as_percent_of_their_mean_size": 10.4}, "B2GP-PLYP-D3(BJ) against ωB97M-V": {"on_each_member's_sign": {"agree": 3, "disagree": 0}, "on_each_pair's_order": {"agree": 3, "disagree": 0}, "mean_difference": -0.0733, "mean_absolute_difference_as_percent_of_the_mean_size": 0.7, "mean_absolute_difference_in_changes_between_members_as_percent_of_their_mean_size": 2.8}, "CCSD(T) against ωB97M-V": {"on_each_member's_sign": {"agree": 3, "disagree": 0}, "on_each_pair's_order": {"agree": 3, "disagree": 0}, "mean_difference": 0.0667, "mean_absolute_difference_as_percent_of_the_mean_size": 0.6, "mean_absolute_difference_in_changes_between_members_as_percent_of_their_mean_size": 0.5}}}, {"quantity": "the threshold at 0 K of dissociative attachment, with the electron on what remains, in eV", "methods_and_checks": ["A threshold is the least energy that an electron has to bring for the parts at rest, with no barrier or resonance calculated, and a negative one means that the step gives out energy. Single points in PySCF, in a triple-zeta basis with diffuse functions (quadruple zeta for CCSD(T)), on ωB97X-D3(BJ) structures, with a shared spin–orbit shift and, unless the value is vertical, zero-point energy. A member may never have been made. Each ion has the lowest form that any start reached. Other isomers weren't searched for, and may lie lower. Thresholds of attachment aren't checked against measurements."], "members": [{"member": "e⁻ + GaH2(OiPr) → GaH(OiPr)⁻ + H (X = H)", "ωB97M-V": 1.76, "PBE0-D3(BJ)": 1.72, "r²SCAN-D4": 1.77, "B2GP-PLYP-D3(BJ)": 1.81, "CCSD(T)": 1.8}, {"member": "e⁻ + GaMe2(OiPr) → GaMe(OiPr)⁻ + CH3 (X = Me)", "ωB97M-V": 1.68, "PBE0-D3(BJ)": 1.67, "r²SCAN-D4": 1.52, "B2GP-PLYP-D3(BJ)": 1.69, "CCSD(T)": 1.68}, {"member": "e⁻ + GaCl2(OiPr) → GaCl(OiPr)⁻ + Cl (X = Cl)", "ωB97M-V": 1.44, "PBE0-D3(BJ)": 1.53, "r²SCAN-D4": 1.57, "B2GP-PLYP-D3(BJ)": 1.53, "CCSD(T)": 1.51}], "agreement": {"margin": 0.05, "all methods": {"on_each_member's_sign": {"agree": 3, "disagree": 0}, "on_each_pair's_order": {"agree": 1, "disagree": 0, "too_close_to_tell": 2}}, "PBE0-D3(BJ) against ωB97M-V": {"on_each_member's_sign": {"agree": 3, "disagree": 0}, "on_each_pair's_order": {"agree": 2, "disagree": 0, "too_close_to_tell": 1}, "mean_difference": 0.0133, "mean_absolute_difference_as_percent_of_the_mean_size": 2.9, "mean_absolute_difference_in_changes_between_members_as_percent_of_their_mean_size": 40.6}, "r²SCAN-D4 against ωB97M-V": {"on_each_member's_sign": {"agree": 3, "disagree": 0}, "on_each_pair's_order": {"agree": 2, "disagree": 0, "too_close_to_tell": 1}, "mean_difference": -0.00667, "mean_absolute_difference_as_percent_of_the_mean_size": 6.1, "mean_absolute_difference_in_changes_between_members_as_percent_of_their_mean_size": 90.6}, "B2GP-PLYP-D3(BJ) against ωB97M-V": {"on_each_member's_sign": {"agree": 3, "disagree": 0}, "on_each_pair's_order": {"agree": 3, "disagree": 0}, "mean_difference": 0.05, "mean_absolute_difference_as_percent_of_the_mean_size": 3.1, "mean_absolute_difference_in_changes_between_members_as_percent_of_their_mean_size": 25.0}, "CCSD(T) against ωB97M-V": {"on_each_member's_sign": {"agree": 3, "disagree": 0}, "on_each_pair's_order": {"agree": 3, "disagree": 0}, "mean_difference": 0.0367, "mean_absolute_difference_as_percent_of_the_mean_size": 2.3, "mean_absolute_difference_in_changes_between_members_as_percent_of_their_mean_size": 21.9}}}]}